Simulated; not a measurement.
{"formula": "Ca3Al2Si3O12", "space_group": "Ia-3d", "property": "sound speeds, the Debye temperature, and rough estimates of the thermal conductivity", "method": {"name": "Christoffel's equation for sound, starting from the crystal as relaxed in MS2", "program": "VASP 6.6.1", "run_in": "MS2", "by_quantity": ["Debye temperature, longitudinal speed of sound, transverse speed of sound: MS2, from the elastic constants"], "in_general": "The elastic constants, from strained cells in the ground state's own method, give the speeds and the Debye temperature. Cahill's model gives the conductivity of a glass, and Slack's formula a rough one for the crystal, with no scattering calculated and the anharmonicity guessed from Poisson's ratio. In our test on 51 measured crystals, with r²SCAN's elastic constants, Slack's was typically off by a factor of 2.6, either way. The ground state's own program gives the stresses. Our own scripts fit the elastic constants to them, and apply the published formulas."}, "values": {"longitudinal_sound_speed_of_a_polycrystal_in_km/s": 9.28, "shear_sound_speed_of_a_polycrystal_in_km/s": 5.43, "Debye_mean_of_the_sound_speeds_in_km/s": 6.02, "highest_sound_speed_in_any_direction_in_km/s": 9.42, "lowest_sound_speed_in_any_direction_in_km/s": 5.31, "acoustic_impedance_of_a_polycrystal_in_MRayl": 33.5, "Debye_temperature_from_the_elastic_constants_in_K": 822, "least_lattice_thermal_conductivity_at_300_K_by_Cahill's_model_in_W/(m_K)": 1.59, "lattice_thermal_conductivity_at_300_K_by_Slack's_formula_in_W/(m_K)": 7.5}, "structure": {"cell": {"a": 11.836}, "sites": [["Ca", "24c", 0.125, 0, 0.25], ["Al", "16a", 0, 0, 0], ["Si", "24d", 0.375, 0, 0.25], ["O", "96h", 0.0381, 0.0453, 0.6511]], "relaxed_in": "MS2", "starting_structure": "a measured one from the Crystallography Open Database"}, "notes_on_the_results": {"notes": ["Sound, from the elastic constants by VASP's MS2: in a polycrystal 9.28 km/s lengthwise and 5.43 in shear, from a bulk modulus of 169 GPa, a shear modulus of 106 GPa and a density of 3.61 g/cm³. Its acoustic impedance is 33.5 MRayl.", "The three waves' speeds in km/s are 9.42, 5.31 and 5.31 along a. Over all directions they range from 5.31 to 9.42.", "Debye temperature: 822 K, from a mean speed of 6.02 km/s, which is over the single crystal's directions and weights the slowest waves most.", "Cahill's model gives 1.59 W/(m K) at 300 K for the conductivity that its lattice would have as a glass, which is roughly the least that it could have.", "Slack's formula gives 7.5 W/(m K) at 300 K, for 80 atoms in the primitive cell and a Grüneisen parameter of 1.45, which is only guessed from Poisson's ratio, 0.24. No scattering of phonons was calculated."]}, "run_times": {"this_calculation": ["The learned potential PET-OMat, finite-difference Hessian to precondition DFT's relaxation, 2 runs (80 atoms): 16 to 17 s each on 4 vCPUs (Intel Xeon).", "VASP, MS2 relaxation in a fixed cell for the elastic constants, 2 runs (80 atoms, 3×3×3 k-mesh, 3 steps): 26 to 37 min each on 32 vCPUs (AMD EPYC).", "Together these used 34 vCPU-hours."]}}